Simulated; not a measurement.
{"formula": "C6H4Br2ClN", "space_group": "P2_1/c", "property": "spin–orbit splittings at the band edges", "method": {"name": "r²SCAN with spin–orbit coupling", "program": "dft", "known_error": "In our tests on 11 semiconductors with no atom heavier than tellurium, r²SCAN's split-off energies were typically 5% under the measured ones (in Carrier and Wei, arXiv:cond-mat/0403409), while its gaps are usually too narrow, and its spin splittings have had only one test against measurement (Sakano et al., arXiv:1205.3005)."}, "notes": ["The bands, and so the gap, were made self-consistent with spin–orbit coupling, with no atom moved.", "The crystal has an inversion, which with time reversal keeps every level twofold, so no band's spins are split.", "Coordinates of k are in the reciprocal axes of the conventional cell.", "The remaining notes are on the crystal's structure and ground state.", "In a crystal of molecules, the gap in r²SCAN+rVV10 was typically 35 to 45% narrower than by G₀W₀ in our tests."], "caution": "The crystal's structure or ground state is in some doubt; see the notes after the results.", "values": {"r²SCAN_gap_without_the_coupling_eV": 3.31, "r²SCAN_gap_with_the_coupling_eV": 3.31, "valence_top_at": "Γ", "conduction_bottom_at": "near k = (0.13, 0, −0.29)", "valence_spin_splitting_meV": 0, "valence_spin_splitting_coefficient_α_eV_Å": 0, "conduction_spin_splitting_meV": 0, "conduction_spin_splitting_coefficient_α_eV_Å": 0}, "structure": {"cell": {"a": 13.068, "b": 3.832, "c": 16.668, "beta": 115.26}, "sites": [["C", "4e", 0.1457, 0.1833, 0.1605], ["C", "4e", 0.1664, 0.1087, 0.0876], ["C", "4e", 0.2241, 0.1172, 0.2484], ["C", "4e", 0.269, 0.5429, 0.6015], ["C", "4e", 0.3253, 0.5436, 0.7576], ["C", "4e", 0.349, 0.623, 0.6863], ["H", "4e", 0.1038, 0.1669, 0.0212], ["H", "4e", 0.1431, 0.1215, 0.81], ["H", "4e", 0.269, 0.2054, 0.3789], ["H", "4e", 0.4278, 0.7482, 0.6962], ["N", "4e", 0.2012, 0.1892, 0.3195], ["Br", "4e", 0.0031, 0.1285, 0.642], ["Br", "4e", 0.4343, 0.6657, 0.8729], ["Cl", "4e", 0.2972, 0.6438, 0.5114]], "relaxed_in": "r²SCAN+rVV10", "starting_structure": "a measured one from the Crystallography Open Database"}, "ground_state": {"method": "r²SCAN+rVV10", "program": "dft", "energy_above_hull_meV_per_atom": 262, "magnetic_order": "none"}, "notes_on_the_results": {"notes": ["Without the coupling, neither edge is a threefold level that lies clear of the other bands, so no split-off energy is given.", "The remaining notes are on the crystal's structure and ground state.", "Its volume ends 6% smaller than in the measured structure from which it began. The calculation leaves out thermal and zero-point expansion.", "Learned potentials relaxed some other structures of this formula and put them higher, and DFT didn't calculate them, so one may still be lower."]}, "run_times": {"this_property": ["r²SCAN single point, 2 runs (56 atoms): 11 s (18 k-points) and 22 s (56 k-points) on 16 vCPUs (Intel Xeon).", "r²SCAN single point with band energies, 3 runs (56 atoms, 18 k-points): from 23 s (bands at 19 k-points) to 29 s (bands at 35 k-points) on 16 vCPUs, summing to 81 s.", "r²SCAN+SOC single point with band energies (56 atoms, 18 k-points, with a search for the band edges over many further k-points): 45 s on 16 vCPUs (Intel Xeon).", "Together these used 42 vCPU-minutes."]}}